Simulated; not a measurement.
{"formula": "C16H14Cl2CuN4S2", "space_group": "P2_1/c", "property": "relaxed structure and formation energy", "method": {"name": "r²SCAN+rVV10", "program": "dft", "known_error": "On molecular and organic crystals with hydrogen in our tests, none with a Hubbard U, it put 14 formation energies 0.1 eV per atom below their measured enthalpies, and made volumes 5% too small, on average. Its competing phases and elements may have used any of our builds. Put on one zero, their energies agreed within 0.13 meV per atom in nine of ten, but about one magnetic run in fifty ended in another state."}, "notes": ["The hull is built from a list of measured and predicted phases of these elements, in the same method. Most of those were relaxed by a learned potential and then loosely by DFT, which in a few left the potential's cell as it was.", "In our tests the cohesive energies of 22 transition metals missed by 0.4 eV per atom on average, and a compound carries its elements' errors in proportion.", "The formation energy leaves out zero-point energy, which matters with so much hydrogen.", "An organic compound can lie far above the hull and still keep, since its bonds change only over high barriers.", "The groups are judged by their atoms' distances, and leave out bonds to metals.", "A label such as C1 counts that element's sites, in the structure's order.", "The formation energy is relative to fcc Cu, graphite, N₂ molecules, H₂ molecules, orthorhombic S₈ and Cl₂ molecules.", "Our list of phases has no other structure of this formula, so none was compared.", "r²SCAN binds monovalent Cu in halides too weakly against divalent Cu and the metal, by 0.3 to 0.5 eV for each Cu atom in our tests against measurement. So it makes the real CuCl, CuBr and CuI unstable, and halides with less Cu too stable.", "Without a U, the gap in r²SCAN+rVV10 of a compound with moments on an open d shell can be several times too narrow.", "r²SCAN+rVV10 can choose the wrong magnetic order, or give one to a crystal that really has none."], "caution": "Some of these results are doubtful; see the notes after them.", "values": {"formation_energy_eV_per_atom": -0.047, "energy_above_hull_meV_per_atom": 266, "cohesive_energy_eV_per_atom": 4.87, "band_gap_eV": 1.37, "gap_is_direct": false, "least_direct_gap_eV": 1.86, "density_g_per_cm3": 1.77, "volume_Å3_per_atom": 11.08, "magnetic_order": "ferromagnetic", "kind_of_order_is_decided_in_this_method": false, "net_moment_μB_per_formula_unit": 1.0, "covalent_groups_of_non_metals_per_formula_unit": {"C16H14N4S2": 1}, "dimensions_of_bonding": 1, "is_polar": false, "nearest_neighbours_Å": {"C–H": 1.08, "C–N": 1.33, "C–C": 1.38, "C–S": 1.74, "Cu–N": 1.98, "Cu–Cl": 2.25}, "neighbours": {"Cu": "2 N at 1.98 Å (180° apart) and 2 Cl at 2.25 Å [CuN₂Cl₂ square]", "C1, C7 and C8": "1 H at 1.08 to 1.09 Å and 2 C at 1.38 to 1.40 Å (C–C–C 117 to 121°)", "C2 and C3": "1 H at 1.08 to 1.09 Å, 1 N at 1.33 to 1.34 Å and 1 C at 1.38 to 1.39 Å (N–C–C 121 to 123°)", "C4": "2 N at 1.33 and 1.35 Å (125° apart) and 1 S at 1.74 Å", "C5": "2 H at 1.09 Å (110° apart), 1 C at 1.50 Å and 1 S at 1.83 Å (C–C–S 114°)", "C6": "3 C (2 at 1.40 and 1 at 1.50 Å)", "N1": "2 C at 1.34 and 1.35 Å (118° apart) and 1 Cu at 1.98 Å", "N2": "2 C at 1.33 Å (117° apart)", "H1, H2, H3, H4, H5, H6 and H7": "1 C at 1.08 to 1.09 Å", "S": "2 C at 1.74 and 1.83 Å (102° apart)", "Cl": "1 Cu at 2.25 Å"}, "lowest_mixture_of_other_formulas": [{"formula": "C", "share_of_atoms": 0.402}, {"formula": "NH4Cl", "space_group": "P-43m", "share_of_atoms": 0.308, "formation_energy_eV_per_atom": -0.706, "structure_is_from": "the Materials Project"}, {"formula": "(NH4)2S", "space_group": "Fm-3m", "share_of_atoms": 0.165, "formation_energy_eV_per_atom": -0.377, "structure_is_from": "OQMD"}, {"formula": "CuS", "space_group": "R-3m", "share_of_atoms": 0.051, "formation_energy_eV_per_atom": -0.291, "structure_is_from": "our own calculations"}, {"formula": "C3H6N6", "space_group": "P2_1/c", "share_of_atoms": 0.043, "formation_energy_eV_per_atom": -0.23}, {"formula": "(NH4)2S5", "space_group": "P2_1/c", "share_of_atoms": 0.032, "formation_energy_eV_per_atom": -0.3, "structure_is_from": "the Materials Project"}], "energy_above_that_mixture_meV_per_atom": 266}, "structure": {"cell": {"a": 8.546, "b": 9.897, "c": 12.091, "beta": 122.36}, "sites": [["Cu", "2a", 0, 0, 0], ["C", "4e", 0.0043, -0.0156, 0.6559], ["C", "4e", 0.0303, 0.5204, 0.7488], ["C", "4e", 0.158, 0.5965, 0.1952], ["C", "4e", 0.2319, 0.5934, 0.4054], ["C", "4e", 0.4311, 0.2179, 0.9248], ["C", "4e", 0.4698, 0.1368, 0.4647], ["C", "4e", 0.4798, 0.0924, 0.5779], ["C", "4e", 0.4905, 0.0431, 0.3872], ["N", "4e", 0.0803, 0.5211, 0.375], ["N", "4e", 0.2737, 0.6332, 0.3194], ["H", "4e", 0.0883, 0.5149, 0.9446], ["H", "4e", 0.149, 0.5811, 0.7704], ["H", "4e", 0.1901, 0.635, 0.1255], ["H", "4e", 0.3187, 0.2088, 0.8219], ["H", "4e", 0.3961, 0.1616, 0.9861], ["H", "4e", 0.4639, 0.1654, 0.6379], ["H", "4e", 0.479, 0.0763, 0.2974], ["S", "4e", 0.3783, 0.6299, 0.5715], ["Cl", "4e", 0.1349, 0.2041, 0.063]], "relaxed_in": "r²SCAN+rVV10", "before_relaxation": {"source": "a measured one from the Crystallography Open Database", "space_group": "P2_1/c", "cell": {"a": 8.924, "b": 9.987, "c": 12.539, "beta": 124.89}, "sites": [["Cu", "2a", 0, 0, 0], ["C", "4e", 0.0085, 0.0013, 0.6686], ["C", "4e", 0.0305, 0.5241, 0.7425], ["C", "4e", 0.158, 0.5753, 0.2079], ["C", "4e", 0.2229, 0.5945, 0.4089], ["C", "4e", 0.4429, 0.2224, 0.9183], ["C", "4e", 0.4752, 0.1348, 0.4618], ["C", "4e", 0.4795, 0.0961, 0.5698], ["C", "4e", 0.496, 0.0371, 0.3923], ["N", "4e", 0.0749, 0.5254, 0.3782], ["N", "4e", 0.2693, 0.6232, 0.3285], ["H", "4e", 0.0638, 0.5364, 0.9151], ["H", "4e", 0.1323, 0.5751, 0.7662], ["H", "4e", 0.184, 0.5953, 0.1477], ["H", "4e", 0.3363, 0.218, 0.8291], ["H", "4e", 0.4161, 0.1716, 0.9714], ["H", "4e", 0.4659, 0.1603, 0.6174], ["H", "4e", 0.4936, 0.0612, 0.3197], ["S", "4e", 0.3656, 0.6439, 0.5722], ["Cl", "4e", 0.1328, 0.2011, 0.0557]]}}, "measured": ["Measured at 295 K: a = 8.924 Å, b = 9.987 Å, c = 12.539 Å and β = 124.89° (Peng et al., Acta Crystallographica E, 2007; COD 2215087). The relaxed volume is 5.8% smaller. In the measured cell, the relaxed fractional coordinates put every atom but H within 0.27 Å of its measured place, and every H within 0.51 Å. A measured place of H is often rough, above all where it was found with X-rays, which hardly see H and put it too near the atom that it is bonded to."], "notes_on_the_results": {"notes": ["DFT reaches this structure both by itself and after a learned potential has taken the relaxation's first steps. No distortion of lower symmetry was looked for, except any that an order of spins or orbitals brings, so the crystal may be unstable against one.", "Its volume ends 6% smaller than in the measured structure from which it began. The calculation leaves out thermal and zero-point expansion.", "The strongest bonds, judged by their lengths, form chains, and the shortest contact between those is H–H at 2.22 Å. Between atoms other than H it is C–Cl at 3.40 Å.", "The CuS in the mixture lies 8 meV per atom below a measured form, which is in space group P6_3/mmc (COD 9009723).", "The magnetic order is undecided, since the lowest states are too close to rank with confidence. The spins lie 7.8 Å or more apart and hardly couple, so they would be paramagnetic at all but the lowest temperatures.", "The band gap runs from the top of the valence bands at Γ in the majority spin to the bottom of the conduction bands at a point near k = (0, 0.39, 0.08) in the other. At their nearest, the two edges' k-points lie 0.25 Å⁻¹ apart. The least direct gap within one spin lies at the zone-boundary point k = (0.5, 0, 0). Here k is in the reciprocal axes of the conventional cell."]}, "run_times": {"relaxation_and_ground_state": ["The learned potential PET-MAD, first guess at the structure, which DFT may not use (78 atoms): 45 s on 4 vCPUs (AMD EPYC).", "r²SCAN+rVV10 single point, 12 runs: from 12 s (78 atoms, 12 k-points, light settings) to 22 s (156 atoms, 6 k-points, spin-polarised, light settings) on 16 vCPUs (AMD EPYC), summing to 3.4 min.", "r²SCAN+rVV10 relaxation, 5 runs (78 atoms, spin-polarised): from 40 s (54 k-points, 2 steps) to 83 s (12 k-points, 15 steps) on 16 vCPUs (AMD EPYC), summing to 4.8 min.", "r²SCAN+rVV10 single point with band energies, 2 runs (78 atoms, 54 k-points, spin-polarised): 72 s (bands at 29 k-points) and 73 s (bands at 51 k-points) on 16 vCPUs (AMD EPYC).", "Together these used 2.9 vCPU-hours."]}}